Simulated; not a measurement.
{"formula": "KSbSe2", "space_group": "P-1", "property": "the gap in a hybrid whose share of exact exchange follows the crystal's screening", "method": {"name": "a dielectric-dependent hybrid, starting from the crystal as relaxed in r²SCAN+rVV10", "program": "dft", "run_in": "DD-r²SCANH with spin–orbit coupling", "in_general": "DD-r²SCANH is r²SCAN with a share 1/ε∞ of exact exchange at every range. Elements beyond Ni bring spin–orbit coupling, except beside some lanthanides. Zero-point motion, narrowing wide gaps by up to 1 eV, is omitted. Allowing for both, over 39 solids (Riemelmoser et al., 2026, Nat. Commun. 17, 8323) its mean error was 0.1 eV for gaps under 4.5 eV and 0.4 above. HSE06 rivals it only below 2 eV. The DFT code gives the permittivity and the levels, and our own scripts find the band edges among them.", "caveats": ["This hybrid has no fitted number, but its authors chose r²SCAN as its base by agreement with measured band gaps, and this crystal may have been among those compared."]}, "caution": "Some of these results are doubtful; see the notes after them.", "structure": {"cell": {"a": 6.435, "b": 6.435, "c": 12.427, "alpha": 99.34, "beta": 99.13, "gamma": 103.32}, "sites": [["K", "2i", 0.063, 0.3236, 0.1538], ["K", "2i", 0.4125, 0.7244, 0.5868], ["Sb", "2i", 0.0772, 0.1989, 0.65], ["Sb", "2i", 0.4897, 0.7742, 0.087], ["Se", "2i", 0.0681, 0.216, 0.4066], ["Se", "2i", 0.1009, 0.2142, 0.8796], ["Se", "2i", 0.4757, 0.8155, 0.8628], ["Se", "2i", 0.493, 0.2524, 0.6753]], "relaxed_in": "r²SCAN+rVV10", "starting_structure": "a measured one from the Crystallography Open Database"}, "values": {"band_gap_by_DD-r²SCANH_in_eV": 2.38, "excess_of_the_least_direct_gap_over_the_band_gap_by_DD-r²SCANH_in_eV": 0.05, "electronic_permittivity_by_r²SCAN": 6.62}, "notes_on_the_results": {"notes": ["The DFT code calculated the crystal as relaxed in r²SCAN+rVV10, with no atom moved, in the dielectric-dependent hybrid DD-r²SCANH, which here is r²SCAN with 15.1% exact exchange at every range.", "That share is the inverse of the electronic permittivity, which by perturbation theory in r²SCAN is 6.62, the mean of the principal values 5.38, 5.49 and 9.00. One share is a rough description of screening that differs so much by direction.", "Band gap in DD-r²SCANH, with spin–orbit coupling: 2.38 eV, indirect, from the zone-boundary point k = (0.5, −0.5, 0) to a point near k = (−0.48, 0.17, 0.29). The least direct gap is 2.42 eV, at a point near k = (−0.48, 0.46, 0.1). Without the coupling the band gap is 2.42 eV. The change that the coupling makes was found on a coarser k-mesh. Here k is in the reciprocal axes of the conventional cell."]}, "run_times": {"this_calculation": ["r²SCAN DFPT permittivity and Born charges with their ground state (16 atoms, 36 k-points, further k-points of its own for the field's response): 8.1 min on 4 vCPUs (Intel Xeon Platinum 8259CL).", "r²SCAN-based global hybrid single point with band energies (16 atoms, 24 k-points, bands at 9 k-points): 2.2 min on 32 vCPUs (AMD EPYC).", "r²SCAN-based global hybrid single point with band energies (16 atoms, 12 k-points, bands at 11 k-points): 3.2 min on 16 vCPUs (AMD EPYC).", "r²SCAN+SOC single point with band energies (16 atoms, 18 k-points, with a search for the band edges over many further k-points): 32 s on 16 vCPUs (AMD EPYC).", "r²SCAN-based global hybrid+SOC single point with band energies (16 atoms, 12 k-points, bands at 5 k-points): 12 min on 32 vCPUs (AMD EPYC).", "Together these used 9.0 vCPU-hours."]}}